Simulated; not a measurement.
{"formula": "CaH2", "space_group": "Pnma", "property": "point defect", "of": {"defect": "Ag on Ca's site"}, "method": {"name": "HSE06 supercell at one k-point, with the atoms held where r²SCAN left them after a search in PBEsol, and corrected for its size", "program": "VASP 6.6.1, with our DFT code for the band gap and the permittivities, and pydefect 0.10.1 for the correction"}, "notes": ["Charges from +3 to −3 were calculated, in a supercell of 72 atoms whose images lie 9.6 Å apart. There, at one mean-value k-point, away from Γ, VASP relaxed 28 defect structures with PBEsol, and then, with r²SCAN, the best at each charge that the defect held. A relaxation stops, often at its first step in the second functional, once it is predicted to gain under 4 meV more in the first or 8 meV in the second, and that gain is counted. One that runs out of steps may have up to 50 meV left. The size correction (after Kumagai and Oba) uses a static permittivity of 10.5 to 11.1 by axis.", "The remaining notes are on the crystal's structure and ground state.", "The gap in r²SCAN is typically 20 to 30% too narrow, by our tests."], "caution": "Some of these results are doubtful; see the notes after them.", "values": {"host_band_gap_eV": 4.05, "stable_charges": [3, 1, -1], "further_charges_may_be_stable": true, "transition_levels": [{"charges": "+3/+1", "above_valence_band_eV": 1.41, "below_conduction_band_eV": 2.64}, {"charges": "+1/-1", "above_valence_band_eV": 1.74, "below_conduction_band_eV": 2.31}]}, "structure": {"cell": {"a": 5.888, "b": 3.555, "c": 6.759}, "sites": [["Ca", "4c", 0.2392, 0.25, 0.1111], ["H", "4c", 0.3557, 0.25, 0.4278], ["H", "4c", 0.4737, 0.25, 0.8238]], "relaxed_in": "r²SCAN", "starting_structure": "a measured one from the Crystallography Open Database"}, "ground_state": {"method": "r²SCAN", "program": "our DFT code", "energy_above_hull_meV_per_atom": 0, "magnetic_order": "none"}, "notes_on_the_results": {"notes": ["VASP then ran HSE06 on seven of the defect's structures and on the perfect cell, with the atoms held. Those are the states that were stable in r²SCAN or might become so, with any other spin that lay lowest in PBEsol but that neither of the two could hold, and the hybrid hasn't tested any other charge. The valence-band top is the perfect cell's highest level, moved by r²SCAN's step from its k-point to the true top, and the gap of 4.1 eV is HSE06's by our DFT code.", "As the Fermi level rises through the gap, the defect's charge goes from +3 to +1, then −1. (+3/+1) lies 1.41 eV above the valence-band top and 2.64 eV below the conduction-band bottom. It takes more than one electron at once (negative U), and there the charge +2 lies 0.70 eV higher. (+1/−1) lies 1.74 eV above the valence-band top and 2.31 eV below the conduction-band bottom. It takes more than one electron at once (negative U), and there the charge 0 lies 0.30 eV higher.", "Counting from the valence-band top, the study from r²SCAN's energies, in the same gap, has (+3/+1) at 1.35 eV; (+1/−1) at 1.66 eV.", "At a charge of −1, it has 4 H at 1.93 to 2.07 Å, where Ca had 9 H at 2.24 to 2.61 Å (of which 5 H are now 2.84 to 3.01 Å away), and lies 0.3 Å off the site. At a charge of +1, it has 4 H at 1.88 to 1.92 Å, where Ca had 9 H at 2.24 to 2.61 Å (of which 5 H are now 2.54 to 3.69 Å away), and lies 0.8 Å off the site, and one H atom has moved 1.2 Å off its site, and two H have formed a bond of 0.77 Å. At a charge of +3, it has 5 H at 1.80 to 2.22 Å, where Ca had 9 H at 2.24 to 2.61 Å (of which 4 H are now 2.92 to 3.61 Å away), and lies 0.8 Å off the site, and 2 H atoms have moved 2.3 to 2.8 Å off their sites, and two H have formed a bond of 0.81 Å.", "At a charge of +3, HSE06 leaves a force of 1.0 eV/Å, net of any in the perfect cell, on an atom, so that state might gain up to some tenths of an eV by relaxing.", "Where Ag has a partly filled d or f shell, its levels are less sure, since its structures and spins come from semilocal functionals, and a hybrid too can misplace such a shell. Not every starting structure settled in the search for a distortion that traps a hole at a charge of −3, so a lower state at a charge of −2 may have been missed.", "No charge more positive than +3 was calculated, though it may reach one, so a level may be missing. Each charge's spin was chosen at a k-point that splits degenerate levels, and in PBEsol unless another came close there, so a higher one may be the true one. Only the nearest neighbours are listed, so longer bonds may be left out.", "HSE06 often makes so wide a gap too narrow, by a few tenths of an eV or, in the widest, by over 2 eV, so levels may lie further from one edge or both than is given, and one just inside the true gap may be missed.", "The remaining notes are on the crystal's structure and ground state.", "Only estimates put some other structures of this formula higher, so one may still be lower. They rest partly on a stored DFT result in VASP's r²SCAN, shifted by a fit to the scale of our DFT code's r²SCAN, and partly on a structure that a learned potential relaxed, and DFT didn't."], "on_the_method": {"known_error": "Only two deep acceptors' levels were checked, which were 0.06 and 0.13 eV deeper than measured."}}, "run_times": {"this_property": ["Our DFT code, r²SCAN single point (12 atoms, 60 k-points): 5 s on 4 vCPUs (AMD EPYC).", "Our DFT code, HSE06 single point with band energies (12 atoms, 54 k-points, bands at 5 k-points): 27 s on 16 vCPUs (AMD EPYC).", "Our DFT code, r²SCAN single point with band energies (12 atoms, 160 k-points, bands at 4 k-points): 8 s on 4 vCPUs (AMD EPYC).", "Our DFT code, r²SCAN DFPT Γ-point phonons, permittivity and Born charges with their ground state (12 atoms, 60 k-points, further k-points of its own for the field's response): 12 s on 16 vCPUs (AMD EPYC).", "pydefect, finite-size charge corrections, 36 runs: 2 to 3 s each on 4 vCPUs (AMD EPYC), summing to 87 s.", "Its runs, timed or not, include those on the perfect crystal, and the semilocal search for the defect's structures."]}}